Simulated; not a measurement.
{"formula": "MgPd6P", "space_group": "R-3", "property": "orbital make-up of the electronic states", "method": {"name": "r²SCAN, with Löwdin's projections of the states", "program": "our DFT code", "known_error": "In our tests on 61 crystals, our DFT code and VASP agreed within 0.05 eV on a centre and 1 point on a share nine times in ten, but another choice of orbitals often changes a share by 10 to 60% of itself, and typically moves a centre by 0.1 eV, or by 0.3 for an early metal's d and 0.7 for a metal's p."}, "notes": ["Our DFT code projects the states on free atoms' orbitals, made orthogonal by Löwdin's method, and our own script averages over energy, so counts and shares are approximate.", "A shell's centre is the mean energy of the middle 80% of its filled states, over all its element's atoms, and its marks are the means around their 10% and 90% points. Its count includes its share of the bonds, so a formally empty shell has one too.", "Energies are from the Fermi level, and states are counted down to −12 eV, or −17 for P 3p. A shell may have gaps between its marks, so its centre is a mean and needn't be a level. Weight in a distant band can pull a mark far out, and the centre too.", "Densities of states are of both spins, and are converged to about 5%, except beside narrow peaks and in dips. Those at the Fermi level are averaged over about 0.1 eV, so beside a steep edge they take in its tail.", "The rest of the states lies in shells that aren't named, such as most elements' outer s, or in no orbital, as between the atoms. Most metals' empty p shells aren't projected on, so their neighbours' counts and shares take in part of that weight."], "values": {"filled_shells": {"Pd 4d": {"electrons_per_atom": 9.3, "centre_eV": -2.95, "lower_mark_eV": -4.9, "upper_mark_eV": -1.2}, "P 3p": {"electrons_per_atom": 3.2, "centre_eV": -5.92, "lower_mark_eV": -6.8, "upper_mark_eV": -1.6}}, "states_at_the_fermi_level_per_eV_per_atom": 0.45, "mean_states_per_eV_per_atom_in_ranges_from_the_fermi_level": {"−1.5 to 0 eV": 0.88, "−0.3 to 0 eV": 0.43, "0 to 0.3 eV": 0.42, "0 to 1.5 eV": 0.33}, "shares_at_the_fermi_level_percent": {"Pd 4d": 51, "P 3p": 14, "the rest": 35}, "states_at_the_fermi_level_per_eV_per_atom_of_its_element": {"Pd 4d": 0.31, "P 3p": 0.51}}, "structure": {"cell": {"a": 7.647, "c": 7.334}, "sites": [["Mg", "3a", 0, 0, 0], ["Pd", "18f", 0.0414, 0.2502, 0.6851], ["P", "3b", 0, 0, 0.5]], "relaxed_in": "r²SCAN", "starting_structure": "a calculated one from the Alexandria database"}, "ground_state": {"method": "r²SCAN", "program": "our DFT code", "energy_above_hull_meV_per_atom": 82, "magnetic_order": "none"}, "notes_on_the_results": {"notes": ["Within 1.5 eV of the Fermi level the density of states, per eV and atom and averaged over about 0.1 eV, is highest (1.69) at −1.30 eV. Within 1.5 eV of the Fermi level it is lowest (0.25) at +0.85 eV."]}, "run_times": {"this_property": ["Our DFT code, r²SCAN single point with density of states (8 atoms, 7×7×7 k-mesh, 14×14×14 k-mesh for the density of states): 31 s on 16 vCPUs (Intel Xeon)."]}}